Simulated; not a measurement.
{"formula": "NiHfF6", "space_group": "R-3", "property": "orbital make-up of the electronic states", "method": {"name": "r²SCAN+U (U = 2.4 eV on Ni), with Löwdin's projections of the states", "program": "our DFT code", "known_error": "In our tests on eleven compounds of Cr to Ni, VASP's U, which acts on other orbitals than our DFT code's, gave the d states 1 to 9 points more of the valence edge, in one made the lowest empty state another band's, and moved the d states' centre up by up to 0.4 eV and the anion's p down by up to 0.6 in the five where those were compared, while another choice of orbitals often changes a share by 10 to 60% of itself."}, "notes": ["Our DFT code projects the states on free atoms' orbitals, made orthogonal by Löwdin's method, and our own script averages over energy, so counts and shares are approximate.", "A shell's centre is the mean energy of the middle 80% of its filled states, over all its element's atoms, and its marks are the means around their 10% and 90% points. Its count includes its share of the bonds, so a formally empty shell has one too.", "What a shell has below the lowest energy that is counted, as in the 2s bands of N, O and F, is left out, so its count can be short.", "Energies are from the valence-band top, and states are counted down to −12 eV. A shell may have gaps between its marks, so its centre is a mean and needn't be a level. Weight in a distant band can pull a mark far out, and the centre too.", "The U lowers the filled states of the shell that it acts on and raises the empty ones, so these figures depend on its size.", "The shares of the highest filled and the lowest empty state are means over any states that are degenerate with them. Those within 0.3 eV can differ, since a flatter band nearby can outweigh that state.", "The rest of the states lies in shells that aren't named, such as most elements' outer s, or in no orbital, as between the atoms. Most metals' empty p shells aren't projected on, so their neighbours' counts and shares take in part of that weight.", "These states are calculated without spin–orbit coupling, which would split Hf 5d.", "The remaining notes are on the crystal's structure and ground state.", "In our tests on five chlorides and bromides, the gap in r²SCAN with a U was up to 1.5 eV too narrow. We have tested no fluoride, whose gap may be several eV too narrow.", "r²SCAN+U can choose the wrong magnetic order, or give one to a crystal that really has none."], "structure": {"cell": {"a": 5.307, "c": 13.925}, "sites": [["Ni", "3a", 0, 0, 0], ["Hf", "3b", 0, 0, 0.5], ["F", "18f", -0.0011, 0.3951, 0.2498]], "relaxed_in": "r²SCAN+U (U = 2.4 eV on Ni)", "starting_structure": "a calculated one, made by putting other elements into a structure from the Materials Project or the Crystallography Open Database and relaxing it with the learned potential PET-OMat"}, "values": {"filled_shells": {"Ni 3d": {"electrons_per_atom": 8.1, "centre_eV": -1.29, "lower_mark_eV": -4.4, "upper_mark_eV": -0.1}, "Hf 5d": {"electrons_per_atom": 1.4, "centre_eV": -3.73, "lower_mark_eV": -5.1, "upper_mark_eV": -2.2}, "F 2p": {"electrons_per_atom": 5.6, "centre_eV": -2.83, "lower_mark_eV": -4.7, "upper_mark_eV": -1.5}}, "shares_within_0.3_eV_of_the_valence_band_top_percent": {"Ni 3d": 81, "F 2p": 18, "Hf 5d": 1}, "shares_within_0.3_eV_of_the_conduction_band_bottom_percent": {"Ni 3d": 87, "F 2p": 6, "Hf 5d": 4, "the rest": 3}, "shares_of_the_highest_filled_state_percent": {"Ni 3d": 76, "F 2p": 23}, "shares_of_the_lowest_empty_state_percent": {"Ni 3d": 86, "Hf 5d": 6, "F 2p": 6, "the rest": 3}}, "ground_state": {"method": "r²SCAN+U", "program": "our DFT code", "energy_above_hull_meV_per_atom": 13, "magnetic_order": "antiferromagnetic"}, "run_times": {"this_property": ["Our DFT code, r²SCAN+U single point with density of states (16 atoms, 108 k-points, 1,008-point k-mesh for the density of states, spin-polarised): 67 s on 16 vCPUs (AMD EPYC)."]}}